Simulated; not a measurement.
{"formula": "Ca2MgCu4Ge3", "space_group": "P-4m2", "property": "plasma frequency and Fermi velocity", "method": {"name": "r²SCAN", "program": "The DFT code and BoltzTraP2 26.3.1", "known_error": "In our tests on 28 metals, its plasma frequencies missed the measured ones by 13% in the median and were mostly too high, most of all in the magnets Fe and FeSn, at 1.7 and 2.6 times the measured."}, "notes": ["BoltzTraP2 interpolated the bands from 288 irreducible k-points. The sums over the Fermi surface are at 300 K, without spin–orbit coupling. The plasma frequency is Drude's, unscreened. All electrons are taken to have one mean free path λ, which isn't calculated. Correlations that make electrons heavier are left out."], "values": {"plasma_frequency_eV": 4.98, "rms_fermi_velocity_1e5_m_per_s": 6.49, "resistivity_times_mean_free_path_1e-16_ohm_m2": 13.7, "lowest_plasma_frequency_eV": 4.87, "highest_plasma_frequency_eV": 5.04, "resistivity_times_mean_free_path_along_best_axis_1e-16_ohm_m2": 13.2, "resistivity_times_mean_free_path_along_worst_axis_1e-16_ohm_m2": 14.9}, "structure": {"cell": {"a": 4.136, "c": 10.321}, "sites": [["Ca", "2g", 0, 0.5, 0.265], ["Mg", "1a", 0, 0, 0], ["Cu", "1c", 0.5, 0.5, 0.5], ["Cu", "1d", 0, 0, 0.5], ["Cu", "2g", 0, 0.5, 0.8574], ["Ge", "1b", 0.5, 0.5, 0], ["Ge", "2g", 0, 0.5, 0.6282]], "relaxed_in": "r²SCAN", "starting_structure": "a calculated one from the Alexandria database"}, "ground_state": {"method": "r²SCAN", "program": "dft", "energy_above_hull_meV_per_atom": 52, "magnetic_order": "none"}, "notes_on_the_results": {"notes": ["The plasma frequency is 5.04 eV in the ab plane and 4.87 along c, with a root mean square of 4.98. On their own k-mesh, these sums have 0.40 states per eV and atom at the Fermi level.", "The resistivity times λ is 13.2 × 10⁻¹⁶ Ω m² in the ab plane and 14.9 along c, with a harmonic mean of 13.7."]}, "run_times": {"this_property": ["r²SCAN single point with band energies (10 atoms, 256 k-points, bands at 50 k-points): 31 s on 4 vCPUs (AMD EPYC).", "r²SCAN single point with band energies, 4 runs (10 atoms, 256 k-points): from 16 s (bands at 126 k-points) to 33 s (bands at 320 k-points) on 16 vCPUs (AMD EPYC), summing to 1.7 min.", "BoltzTraP2, band interpolation and Boltzmann transport, 3 runs (10 atoms, 7 bands): from 6 s (126 irreducible k-points) to 8 s (288 irreducible k-points) on 4 vCPUs (AMD EPYC), summing to 21 s.", "Together these used 31 vCPU-minutes."]}}